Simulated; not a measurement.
{"series": "A molecule breaks one of a surface atom's bonds (the etchant: H₂O; the surface: Ge(111), with one F on each top Ge atom; the site: 1; the bond: to F; the atom's end groups: F; the atom's bonds to the solid: 3)", "what_changes": "the proton's relay", "about": "These values are gathered from the members' own records, and the series may have further members that aren't given here. A pair of members is compared in the methods that have both. The methods disagree on it if two put it in opposite orders, each by more than any stated margin, and it's otherwise too close to tell if one is within that margin. Signs are counted likewise. A percentage is null where the mean size is within the margin. Agreement between methods doesn't show that they're right.", "quantities": [{"quantity": "the barrier from the lowest earlier minimum on the surface to the saddle, in eV", "methods_and_checks": ["Plane-wave PAW DFT on slabs in the DFT code, with no zero-point terms. A learned potential proposed the structures, r²SCAN+rVV10 converged them, and any other method is a single point on those. Where 17 saddles from the same search were set against experiments, mostly for small molecules on silicon and metals, r²SCAN+rVV10's energy from the gas was off by 0.38 eV on average (70% of their mean size), and too low in 16. Against seven measured activation energies of eliminations from silanes, halodisilanes and germanes in the gas, r²SCAN+rVV10 with zero-point terms was off by 0.18 eV on average (8%), and missed our mark on the changes between like reactions (0.28 eV off, or about 100% of their mean size). On those molecules ωB97M-V (7%) and CCSD(T) (5%) met our marks. The highest step of one atom's removal didn't predict the measured activation energies of eight whole etches of Si and SiO₂, and missed our mark. Three of those, all by halogens or their atoms, had a stage for which no path to a stable product was found, and the other five were off by 0.8 eV on average (about 80%). RPBE has no dispersion term, so can put a state that dispersion binds, as it does a large adsorbed molecule, far too high. The methods' agreement is therefore also counted without it. A value “on a cluster” is a hybrid's on the slab, corrected to the named method on a cluster that is cut from it, and so isn't independent of that hybrid's."], "members": [{"member": "H₂O", "r²SCAN+rVV10": 0.19, "CCSD(T) on a cluster": 0.15, "HSE06-D3(BJ)": 0.2, "rev-vdW-DF2": 0.16, "RPBE": 0.21, "ωB97M-V": 0.16}, {"member": "none", "r²SCAN+rVV10": 0.65, "CCSD(T) on a cluster": 0.81, "HSE06-D3(BJ)": 0.68, "rev-vdW-DF2": 0.54, "RPBE": 0.63, "ωB97M-V": 0.72}], "agreement": {"margin": 0.03, "all methods but CCSD(T) on a cluster and RPBE": {"on_each_member's_sign": {"agree": 2, "disagree": 0}, "on_each_pair's_order": {"agree": 1, "disagree": 0}}, "all methods": {"on_each_member's_sign": {"agree": 2, "disagree": 0}, "on_each_pair's_order": {"agree": 1, "disagree": 0}}, "HSE06-D3(BJ) against r²SCAN+rVV10": {"on_each_member's_sign": {"agree": 2, "disagree": 0}, "on_each_pair's_order": {"agree": 1, "disagree": 0}, "mean_difference": 0.02, "mean_absolute_difference_as_percent_of_the_mean_size": 4.8, "mean_absolute_difference_in_changes_between_members_as_percent_of_their_mean_size": 4.3}, "rev-vdW-DF2 against r²SCAN+rVV10": {"on_each_member's_sign": {"agree": 2, "disagree": 0}, "on_each_pair's_order": {"agree": 1, "disagree": 0}, "mean_difference": -0.07, "mean_absolute_difference_as_percent_of_the_mean_size": 16.7, "mean_absolute_difference_in_changes_between_members_as_percent_of_their_mean_size": 17.4}, "ωB97M-V against r²SCAN+rVV10": {"on_each_member's_sign": {"agree": 2, "disagree": 0}, "on_each_pair's_order": {"agree": 1, "disagree": 0}, "mean_difference": 0.02, "mean_absolute_difference_as_percent_of_the_mean_size": 11.9, "mean_absolute_difference_in_changes_between_members_as_percent_of_their_mean_size": 21.7}, "CCSD(T) on a cluster against r²SCAN+rVV10": {"on_each_member's_sign": {"agree": 2, "disagree": 0}, "on_each_pair's_order": {"agree": 1, "disagree": 0}, "mean_difference": 0.06, "mean_absolute_difference_as_percent_of_the_mean_size": 23.8, "mean_absolute_difference_in_changes_between_members_as_percent_of_their_mean_size": 43.5}, "RPBE against r²SCAN+rVV10": {"on_each_member's_sign": {"agree": 2, "disagree": 0}, "on_each_pair's_order": {"agree": 1, "disagree": 0}, "mean_difference": 0.0, "mean_absolute_difference_as_percent_of_the_mean_size": 4.8, "mean_absolute_difference_in_changes_between_members_as_percent_of_their_mean_size": 8.7}}}, {"quantity": "the largest rise on the whole way from the reactants to the products, any desorption included, in eV", "methods_and_checks": ["Plane-wave PAW DFT on slabs in the DFT code, with no zero-point terms. A learned potential proposed the structures, r²SCAN+rVV10 converged them, and any other method is a single point on those. Where 17 saddles from the same search were set against experiments, mostly for small molecules on silicon and metals, r²SCAN+rVV10's energy from the gas was off by 0.38 eV on average (70% of their mean size), and too low in 16. Against seven measured activation energies of eliminations from silanes, halodisilanes and germanes in the gas, r²SCAN+rVV10 with zero-point terms was off by 0.18 eV on average (8%), and missed our mark on the changes between like reactions (0.28 eV off, or about 100% of their mean size). On those molecules ωB97M-V (7%) and CCSD(T) (5%) met our marks. The highest step of one atom's removal didn't predict the measured activation energies of eight whole etches of Si and SiO₂, and missed our mark. Three of those, all by halogens or their atoms, had a stage for which no path to a stable product was found, and the other five were off by 0.8 eV on average (about 80%). RPBE has no dispersion term, so can put a state that dispersion binds, as it does a large adsorbed molecule, far too high. The methods' agreement is therefore also counted without it. A value “on a cluster” is a hybrid's on the slab, corrected to the named method on a cluster that is cut from it, and so isn't independent of that hybrid's."], "members": [{"member": "H₂O", "note": "It includes the relay's own desorption.", "r²SCAN+rVV10": 1.43, "CCSD(T) on a cluster": 1.09, "HSE06-D3(BJ)": 1.13, "rev-vdW-DF2": 1.27, "RPBE": 0.39, "ωB97M-V": 1.19}, {"member": "none", "r²SCAN+rVV10": 0.72, "CCSD(T) on a cluster": 0.81, "HSE06-D3(BJ)": 0.68, "rev-vdW-DF2": 0.59, "RPBE": 0.66, "ωB97M-V": 0.72}], "agreement": {"margin": 0.03, "all methods but CCSD(T) on a cluster and RPBE": {"on_each_member's_sign": {"agree": 2, "disagree": 0}, "on_each_pair's_order": {"agree": 1, "disagree": 0}}, "all methods": {"on_each_member's_sign": {"agree": 2, "disagree": 0}, "on_each_pair's_order": {"agree": 0, "disagree": 1}}, "HSE06-D3(BJ) against r²SCAN+rVV10": {"on_each_member's_sign": {"agree": 2, "disagree": 0}, "on_each_pair's_order": {"agree": 1, "disagree": 0}, "mean_difference": -0.17, "mean_absolute_difference_as_percent_of_the_mean_size": 15.8, "mean_absolute_difference_in_changes_between_members_as_percent_of_their_mean_size": 36.6}, "rev-vdW-DF2 against r²SCAN+rVV10": {"on_each_member's_sign": {"agree": 2, "disagree": 0}, "on_each_pair's_order": {"agree": 1, "disagree": 0}, "mean_difference": -0.145, "mean_absolute_difference_as_percent_of_the_mean_size": 13.5, "mean_absolute_difference_in_changes_between_members_as_percent_of_their_mean_size": 4.2}, "ωB97M-V against r²SCAN+rVV10": {"on_each_member's_sign": {"agree": 2, "disagree": 0}, "on_each_pair's_order": {"agree": 1, "disagree": 0}, "mean_difference": -0.12, "mean_absolute_difference_as_percent_of_the_mean_size": 11.2, "mean_absolute_difference_in_changes_between_members_as_percent_of_their_mean_size": 33.8}, "CCSD(T) on a cluster against r²SCAN+rVV10": {"on_each_member's_sign": {"agree": 2, "disagree": 0}, "on_each_pair's_order": {"agree": 1, "disagree": 0}, "mean_difference": -0.125, "mean_absolute_difference_as_percent_of_the_mean_size": 20.0, "mean_absolute_difference_in_changes_between_members_as_percent_of_their_mean_size": 60.6}, "RPBE against r²SCAN+rVV10": {"on_each_member's_sign": {"agree": 2, "disagree": 0}, "on_each_pair's_order": {"agree": 0, "disagree": 1}, "mean_difference": -0.55, "mean_absolute_difference_as_percent_of_the_mean_size": 51.2, "mean_absolute_difference_in_changes_between_members_as_percent_of_their_mean_size": 138.0}}}, {"quantity": "the saddle's energy from the gas, in eV", "methods_and_checks": ["Plane-wave PAW DFT on slabs in the DFT code, with no zero-point terms. A learned potential proposed the structures, r²SCAN+rVV10 converged them, and any other method is a single point on those. Where 17 saddles from the same search were set against experiments, mostly for small molecules on silicon and metals, r²SCAN+rVV10's energy from the gas was off by 0.38 eV on average (70% of their mean size), and too low in 16. Against seven measured activation energies of eliminations from silanes, halodisilanes and germanes in the gas, r²SCAN+rVV10 with zero-point terms was off by 0.18 eV on average (8%), and missed our mark on the changes between like reactions (0.28 eV off, or about 100% of their mean size). On those molecules ωB97M-V (7%) and CCSD(T) (5%) met our marks. The highest step of one atom's removal didn't predict the measured activation energies of eight whole etches of Si and SiO₂, and missed our mark. Three of those, all by halogens or their atoms, had a stage for which no path to a stable product was found, and the other five were off by 0.8 eV on average (about 80%). RPBE has no dispersion term, so can put a state that dispersion binds, as it does a large adsorbed molecule, far too high. The methods' agreement is therefore also counted without it. A value “on a cluster” is a hybrid's on the slab, corrected to the named method on a cluster that is cut from it, and so isn't independent of that hybrid's."], "members": [{"member": "H₂O", "r²SCAN+rVV10": -1.1, "CCSD(T) on a cluster": -0.79, "HSE06-D3(BJ)": -0.83, "rev-vdW-DF2": -0.99, "RPBE": 0.02, "ωB97M-V": -0.9}, {"member": "none", "r²SCAN+rVV10": 0.08, "CCSD(T) on a cluster": 0.27, "HSE06-D3(BJ)": 0.23, "rev-vdW-DF2": 0.08, "RPBE": 0.66, "ωB97M-V": 0.14}], "agreement": {"margin": 0.03, "all methods but CCSD(T) on a cluster and RPBE": {"on_each_member's_sign": {"agree": 2, "disagree": 0}, "on_each_pair's_order": {"agree": 1, "disagree": 0}}, "all methods": {"on_each_member's_sign": {"agree": 1, "disagree": 0, "too_close_to_tell": 1}, "on_each_pair's_order": {"agree": 1, "disagree": 0}}, "HSE06-D3(BJ) against r²SCAN+rVV10": {"on_each_member's_sign": {"agree": 2, "disagree": 0}, "on_each_pair's_order": {"agree": 1, "disagree": 0}, "mean_difference": 0.21, "mean_absolute_difference_as_percent_of_the_mean_size": 35.6, "mean_absolute_difference_in_changes_between_members_as_percent_of_their_mean_size": 10.2}, "rev-vdW-DF2 against r²SCAN+rVV10": {"on_each_member's_sign": {"agree": 2, "disagree": 0}, "on_each_pair's_order": {"agree": 1, "disagree": 0}, "mean_difference": 0.055, "mean_absolute_difference_as_percent_of_the_mean_size": 9.3, "mean_absolute_difference_in_changes_between_members_as_percent_of_their_mean_size": 9.3}, "ωB97M-V against r²SCAN+rVV10": {"on_each_member's_sign": {"agree": 2, "disagree": 0}, "on_each_pair's_order": {"agree": 1, "disagree": 0}, "mean_difference": 0.13, "mean_absolute_difference_as_percent_of_the_mean_size": 22.0, "mean_absolute_difference_in_changes_between_members_as_percent_of_their_mean_size": 11.9}, "CCSD(T) on a cluster against r²SCAN+rVV10": {"on_each_member's_sign": {"agree": 2, "disagree": 0}, "on_each_pair's_order": {"agree": 1, "disagree": 0}, "mean_difference": 0.25, "mean_absolute_difference_as_percent_of_the_mean_size": 42.4, "mean_absolute_difference_in_changes_between_members_as_percent_of_their_mean_size": 10.2}, "RPBE against r²SCAN+rVV10": {"on_each_member's_sign": {"agree": 1, "disagree": 0, "too_close_to_tell": 1}, "on_each_pair's_order": {"agree": 1, "disagree": 0}, "mean_difference": 0.85, "mean_absolute_difference_as_percent_of_the_mean_size": 144.1, "mean_absolute_difference_in_changes_between_members_as_percent_of_their_mean_size": 45.8}}}, {"quantity": "the adsorption energy, in eV", "methods_and_checks": ["Plane-wave PAW DFT on slabs in the DFT code, with no zero-point terms. A learned potential proposed the structures, r²SCAN+rVV10 converged them, and any other method is a single point on those. Where 17 saddles from the same search were set against experiments, mostly for small molecules on silicon and metals, r²SCAN+rVV10's energy from the gas was off by 0.38 eV on average (70% of their mean size), and too low in 16. Against seven measured activation energies of eliminations from silanes, halodisilanes and germanes in the gas, r²SCAN+rVV10 with zero-point terms was off by 0.18 eV on average (8%), and missed our mark on the changes between like reactions (0.28 eV off, or about 100% of their mean size). On those molecules ωB97M-V (7%) and CCSD(T) (5%) met our marks. The highest step of one atom's removal didn't predict the measured activation energies of eight whole etches of Si and SiO₂, and missed our mark. Three of those, all by halogens or their atoms, had a stage for which no path to a stable product was found, and the other five were off by 0.8 eV on average (about 80%). RPBE has no dispersion term, so can put a state that dispersion binds, as it does a large adsorbed molecule, far too high. The methods' agreement is therefore also counted without it. A value “on a cluster” is a hybrid's on the slab, corrected to the named method on a cluster that is cut from it, and so isn't independent of that hybrid's."], "members": [{"member": "H₂O", "r²SCAN+rVV10": -1.29, "CCSD(T) on a cluster": -0.94, "HSE06-D3(BJ)": -1.04, "rev-vdW-DF2": -1.15, "RPBE": -0.19, "ωB97M-V": -1.06}, {"member": "none", "r²SCAN+rVV10": -0.57, "CCSD(T) on a cluster": -0.55, "HSE06-D3(BJ)": -0.45, "rev-vdW-DF2": -0.46, "RPBE": 0.02, "ωB97M-V": -0.58}], "agreement": {"margin": 0.03, "all methods but CCSD(T) on a cluster and RPBE": {"on_each_member's_sign": {"agree": 2, "disagree": 0}, "on_each_pair's_order": {"agree": 1, "disagree": 0}}, "all methods": {"on_each_member's_sign": {"agree": 1, "disagree": 0, "too_close_to_tell": 1}, "on_each_pair's_order": {"agree": 1, "disagree": 0}}, "HSE06-D3(BJ) against r²SCAN+rVV10": {"on_each_member's_sign": {"agree": 2, "disagree": 0}, "on_each_pair's_order": {"agree": 1, "disagree": 0}, "mean_difference": 0.185, "mean_absolute_difference_as_percent_of_the_mean_size": 19.9, "mean_absolute_difference_in_changes_between_members_as_percent_of_their_mean_size": 18.1}, "rev-vdW-DF2 against r²SCAN+rVV10": {"on_each_member's_sign": {"agree": 2, "disagree": 0}, "on_each_pair's_order": {"agree": 1, "disagree": 0}, "mean_difference": 0.125, "mean_absolute_difference_as_percent_of_the_mean_size": 13.4, "mean_absolute_difference_in_changes_between_members_as_percent_of_their_mean_size": 4.2}, "ωB97M-V against r²SCAN+rVV10": {"on_each_member's_sign": {"agree": 2, "disagree": 0}, "on_each_pair's_order": {"agree": 1, "disagree": 0}, "mean_difference": 0.11, "mean_absolute_difference_as_percent_of_the_mean_size": 12.9, "mean_absolute_difference_in_changes_between_members_as_percent_of_their_mean_size": 33.3}, "CCSD(T) on a cluster against r²SCAN+rVV10": {"on_each_member's_sign": {"agree": 2, "disagree": 0}, "on_each_pair's_order": {"agree": 1, "disagree": 0}, "mean_difference": 0.185, "mean_absolute_difference_as_percent_of_the_mean_size": 19.9, "mean_absolute_difference_in_changes_between_members_as_percent_of_their_mean_size": 45.8}, "RPBE against r²SCAN+rVV10": {"on_each_member's_sign": {"agree": 1, "disagree": 0, "too_close_to_tell": 1}, "on_each_pair's_order": {"agree": 1, "disagree": 0}, "mean_difference": 0.845, "mean_absolute_difference_as_percent_of_the_mean_size": 90.9, "mean_absolute_difference_in_changes_between_members_as_percent_of_their_mean_size": 70.8}}}, {"quantity": "the reaction energy, in eV", "methods_and_checks": ["Plane-wave PAW DFT on slabs in the DFT code, with no zero-point terms. A learned potential proposed the structures, r²SCAN+rVV10 converged them, and any other method is a single point on those. Where 17 saddles from the same search were set against experiments, mostly for small molecules on silicon and metals, r²SCAN+rVV10's energy from the gas was off by 0.38 eV on average (70% of their mean size), and too low in 16. Against seven measured activation energies of eliminations from silanes, halodisilanes and germanes in the gas, r²SCAN+rVV10 with zero-point terms was off by 0.18 eV on average (8%), and missed our mark on the changes between like reactions (0.28 eV off, or about 100% of their mean size). On those molecules ωB97M-V (7%) and CCSD(T) (5%) met our marks. The highest step of one atom's removal didn't predict the measured activation energies of eight whole etches of Si and SiO₂, and missed our mark. Three of those, all by halogens or their atoms, had a stage for which no path to a stable product was found, and the other five were off by 0.8 eV on average (about 80%). RPBE has no dispersion term, so can put a state that dispersion binds, as it does a large adsorbed molecule, far too high. The methods' agreement is therefore also counted without it. A value “on a cluster” is a hybrid's on the slab, corrected to the named method on a cluster that is cut from it, and so isn't independent of that hybrid's. A relay comes back unchanged, so it can't change this energy. Any differences here only show which forms of the surface and the product each case's search found."], "members": [{"member": "H₂O", "r²SCAN+rVV10": 0.14, "CCSD(T) on a cluster": 0.06, "HSE06-D3(BJ)": 0.09, "rev-vdW-DF2": 0.12, "RPBE": 0.19, "ωB97M-V": 0.12}, {"member": "none", "r²SCAN+rVV10": 0.14, "CCSD(T) on a cluster": 0.07, "HSE06-D3(BJ)": 0.09, "rev-vdW-DF2": 0.12, "RPBE": 0.2, "ωB97M-V": 0.12}], "agreement": {"margin": 0.03, "all methods but CCSD(T) on a cluster and RPBE": {"on_each_member's_sign": {"agree": 2, "disagree": 0}, "on_each_pair's_order": {"agree": 0, "disagree": 0, "too_close_to_tell": 1}}, "all methods": {"on_each_member's_sign": {"agree": 2, "disagree": 0}, "on_each_pair's_order": {"agree": 0, "disagree": 0, "too_close_to_tell": 1}}, "HSE06-D3(BJ) against r²SCAN+rVV10": {"on_each_member's_sign": {"agree": 2, "disagree": 0}, "on_each_pair's_order": {"agree": 0, "disagree": 0, "too_close_to_tell": 1}, "mean_difference": -0.05, "mean_absolute_difference_as_percent_of_the_mean_size": 35.7, "mean_absolute_difference_in_changes_between_members_as_percent_of_their_mean_size": null}, "rev-vdW-DF2 against r²SCAN+rVV10": {"on_each_member's_sign": {"agree": 2, "disagree": 0}, "on_each_pair's_order": {"agree": 0, "disagree": 0, "too_close_to_tell": 1}, "mean_difference": -0.02, "mean_absolute_difference_as_percent_of_the_mean_size": 14.3, "mean_absolute_difference_in_changes_between_members_as_percent_of_their_mean_size": null}, "ωB97M-V against r²SCAN+rVV10": {"on_each_member's_sign": {"agree": 2, "disagree": 0}, "on_each_pair's_order": {"agree": 0, "disagree": 0, "too_close_to_tell": 1}, "mean_difference": -0.02, "mean_absolute_difference_as_percent_of_the_mean_size": 14.3, "mean_absolute_difference_in_changes_between_members_as_percent_of_their_mean_size": null}, "CCSD(T) on a cluster against r²SCAN+rVV10": {"on_each_member's_sign": {"agree": 2, "disagree": 0}, "on_each_pair's_order": {"agree": 0, "disagree": 0, "too_close_to_tell": 1}, "mean_difference": -0.075, "mean_absolute_difference_as_percent_of_the_mean_size": 53.6, "mean_absolute_difference_in_changes_between_members_as_percent_of_their_mean_size": null}, "RPBE against r²SCAN+rVV10": {"on_each_member's_sign": {"agree": 2, "disagree": 0}, "on_each_pair's_order": {"agree": 0, "disagree": 0, "too_close_to_tell": 1}, "mean_difference": 0.055, "mean_absolute_difference_as_percent_of_the_mean_size": 39.3, "mean_absolute_difference_in_changes_between_members_as_percent_of_their_mean_size": null}}}]}